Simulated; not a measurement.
{"series": "Ions by the loss of OtBu from MMe2(OtBu), in the gas", "what_changes": "the central atom, M", "about": "These values are gathered from the members' own records, and the series may have further members that aren't given here. A pair of members is compared in the methods that have both. The methods disagree on it if two put it in opposite orders, each by more than any stated margin, and it's otherwise too close to tell if one is within that margin. Signs are counted likewise. A percentage is null where the mean size is within the margin. Agreement between methods doesn't show that they're right.", "quantities": [{"quantity": "the threshold at 0 K of dissociative attachment, with the electron on what is lost, in eV", "methods_and_checks": ["A threshold is the least energy that an electron has to bring for the parts at rest, with no barrier or resonance calculated, and a negative one means that the step gives out energy. Single points in PySCF, in a triple-zeta basis with diffuse functions (quadruple zeta for CCSD(T)), on ωB97X-D3(BJ) structures, with a shared spin–orbit shift and, unless the value is vertical, zero-point energy. A member may never have been made. Each ion has the lowest form that any start reached. Other isomers weren't searched for, and may lie lower. Thresholds of attachment aren't checked against measurements."], "members": [{"member": "e⁻ + BMe2(OtBu) → BMe2 + OtBu⁻", "ωB97M-V": 4.05, "PBE0-D3(BJ)": 3.88, "r²SCAN-D4": 3.71, "B2GP-PLYP-D3(BJ)": 3.95, "CCSD(T)": 3.97}, {"member": "e⁻ + AlMe2(OtBu) → AlMe2 + OtBu⁻", "ωB97M-V": 3.38, "PBE0-D3(BJ)": 3.15, "r²SCAN-D4": 3.1, "B2GP-PLYP-D3(BJ)": 3.3, "CCSD(T)": 3.3}, {"member": "e⁻ + GaMe2(OtBu) → GaMe2 + OtBu⁻", "ωB97M-V": 2.33, "PBE0-D3(BJ)": 2.27, "r²SCAN-D4": 2.21, "B2GP-PLYP-D3(BJ)": 2.41}, {"member": "e⁻ + InMe2(OtBu) → InMe2 + OtBu⁻", "ωB97M-V": 1.71, "PBE0-D3(BJ)": 1.62, "r²SCAN-D4": 1.55, "B2GP-PLYP-D3(BJ)": 1.72}, {"member": "e⁻ + SiMe2(OtBu) → SiMe2 + OtBu⁻", "ωB97M-V": 1.89, "PBE0-D3(BJ)": 2.16, "r²SCAN-D4": 2.21, "B2GP-PLYP-D3(BJ)": 2.08, "CCSD(T)": 1.96}, {"member": "e⁻ + PMe2(OtBu) → PMe2 + OtBu⁻", "ωB97M-V": 1.93, "PBE0-D3(BJ)": 1.8, "r²SCAN-D4": 1.66, "B2GP-PLYP-D3(BJ)": 1.84, "CCSD(T)": 1.85}, {"member": "e⁻ + AsMe2(OtBu) → AsMe2 + OtBu⁻", "ωB97M-V": 1.33, "PBE0-D3(BJ)": 1.31, "r²SCAN-D4": 1.2, "B2GP-PLYP-D3(BJ)": 1.35, "CCSD(T)": 1.35}], "agreement": {"margin": 0.05, "all methods": {"on_each_member's_sign": {"agree": 7, "disagree": 0}, "on_each_pair's_order": {"agree": 19, "disagree": 0, "too_close_to_tell": 2}}, "PBE0-D3(BJ) against ωB97M-V": {"on_each_member's_sign": {"agree": 7, "disagree": 0}, "on_each_pair's_order": {"agree": 20, "disagree": 0, "too_close_to_tell": 1}, "mean_difference": -0.0614, "mean_absolute_difference_as_percent_of_the_mean_size": 5.8, "mean_absolute_difference_in_changes_between_members_as_percent_of_their_mean_size": 15.7}, "r²SCAN-D4 against ωB97M-V": {"on_each_member's_sign": {"agree": 7, "disagree": 0}, "on_each_pair's_order": {"agree": 19, "disagree": 0, "too_close_to_tell": 2}, "mean_difference": -0.14, "mean_absolute_difference_as_percent_of_the_mean_size": 9.7, "mean_absolute_difference_in_changes_between_members_as_percent_of_their_mean_size": 20.4}, "B2GP-PLYP-D3(BJ) against ωB97M-V": {"on_each_member's_sign": {"agree": 7, "disagree": 0}, "on_each_pair's_order": {"agree": 20, "disagree": 0, "too_close_to_tell": 1}, "mean_difference": 0.00429, "mean_absolute_difference_as_percent_of_the_mean_size": 3.4, "mean_absolute_difference_in_changes_between_members_as_percent_of_their_mean_size": 11.0}, "CCSD(T) against ωB97M-V": {"on_each_member's_sign": {"agree": 5, "disagree": 0}, "on_each_pair's_order": {"agree": 9, "disagree": 0, "too_close_to_tell": 1}, "mean_difference": -0.03, "mean_absolute_difference_as_percent_of_the_mean_size": 2.6, "mean_absolute_difference_in_changes_between_members_as_percent_of_their_mean_size": 5.8}}}, {"quantity": "the threshold at 0 K of dissociative ionisation, in eV", "methods_and_checks": ["A threshold is the least energy that an electron has to bring for the parts at rest, with no barrier or resonance calculated, and a negative one means that the step gives out energy. Single points in PySCF, in a triple-zeta basis with diffuse functions (quadruple zeta for CCSD(T)), on ωB97X-D3(BJ) structures, with a shared spin–orbit shift and, unless the value is vertical, zero-point energy. A member may never have been made. Each ion has the lowest form that any start reached. Other isomers weren't searched for, and may lie lower. The check that follows covers only the members that are marked as within it. On 16 measured thresholds of dissociative ionisation (of halomethanes, three hydrides and three carbonyls), ωB97M-V is off by a mean of 0.25 eV (2.1%), which passes the limit of 3% that was set beforehand, as do its trends."], "members": [{"member": "e⁻ + BMe2(OtBu) → BMe2⁺ + OtBu + 2 e⁻", "ωB97M-V": 11.69, "PBE0-D3(BJ)": 11.62, "r²SCAN-D4": 11.52, "B2GP-PLYP-D3(BJ)": 11.77, "CCSD(T)": 11.93}, {"member": "e⁻ + AlMe2(OtBu) → AlMe2⁺ + OtBu + 2 e⁻", "ωB97M-V": 11.15, "PBE0-D3(BJ)": 11.01, "r²SCAN-D4": 11.07, "B2GP-PLYP-D3(BJ)": 11.23, "CCSD(T)": 11.36}, {"member": "e⁻ + GaMe2(OtBu) → GaMe2⁺ + OtBu + 2 e⁻", "ωB97M-V": 9.99, "PBE0-D3(BJ)": 9.84, "r²SCAN-D4": 9.92, "B2GP-PLYP-D3(BJ)": 10.11}, {"member": "e⁻ + InMe2(OtBu) → InMe2⁺ + OtBu + 2 e⁻", "ωB97M-V": 9.3, "PBE0-D3(BJ)": 9.09, "r²SCAN-D4": 9.16, "B2GP-PLYP-D3(BJ)": 9.33}, {"member": "e⁻ + SiMe2(OtBu) → SiMe2⁺ + OtBu + 2 e⁻", "ωB97M-V": 11.41, "PBE0-D3(BJ)": 11.39, "r²SCAN-D4": 11.4, "B2GP-PLYP-D3(BJ)": 11.55, "CCSD(T)": 11.69}, {"member": "e⁻ + PMe2(OtBu) → PMe2⁺ + OtBu + 2 e⁻", "ωB97M-V": 11.47, "PBE0-D3(BJ)": 11.44, "r²SCAN-D4": 11.41, "B2GP-PLYP-D3(BJ)": 11.58, "CCSD(T)": 11.68}, {"member": "e⁻ + AsMe2(OtBu) → AsMe2⁺ + OtBu + 2 e⁻", "ωB97M-V": 10.88, "PBE0-D3(BJ)": 10.83, "r²SCAN-D4": 10.87, "B2GP-PLYP-D3(BJ)": 11.01, "CCSD(T)": 11.1}], "agreement": {"margin": 0.05, "all methods": {"on_each_member's_sign": {"agree": 7, "disagree": 0}, "on_each_pair's_order": {"agree": 20, "disagree": 0, "too_close_to_tell": 1}}, "PBE0-D3(BJ) against ωB97M-V": {"on_each_member's_sign": {"agree": 7, "disagree": 0}, "on_each_pair's_order": {"agree": 20, "disagree": 0, "too_close_to_tell": 1}, "mean_difference": -0.0957, "mean_absolute_difference_as_percent_of_the_mean_size": 0.9, "mean_absolute_difference_in_changes_between_members_as_percent_of_their_mean_size": 8.4}, "r²SCAN-D4 against ωB97M-V": {"on_each_member's_sign": {"agree": 7, "disagree": 0}, "on_each_pair's_order": {"agree": 20, "disagree": 0, "too_close_to_tell": 1}, "mean_difference": -0.0771, "mean_absolute_difference_as_percent_of_the_mean_size": 0.7, "mean_absolute_difference_in_changes_between_members_as_percent_of_their_mean_size": 7.1}, "B2GP-PLYP-D3(BJ) against ωB97M-V": {"on_each_member's_sign": {"agree": 7, "disagree": 0}, "on_each_pair's_order": {"agree": 20, "disagree": 0, "too_close_to_tell": 1}, "mean_difference": 0.0986, "mean_absolute_difference_as_percent_of_the_mean_size": 0.9, "mean_absolute_difference_in_changes_between_members_as_percent_of_their_mean_size": 4.4}, "CCSD(T) against ωB97M-V": {"on_each_member's_sign": {"agree": 5, "disagree": 0}, "on_each_pair's_order": {"agree": 9, "disagree": 0, "too_close_to_tell": 1}, "mean_difference": 0.232, "mean_absolute_difference_as_percent_of_the_mean_size": 2.0, "mean_absolute_difference_in_changes_between_members_as_percent_of_their_mean_size": 8.8}}}, {"quantity": "the threshold at 0 K of dissociative attachment, with the electron on what remains, in eV", "methods_and_checks": ["A threshold is the least energy that an electron has to bring for the parts at rest, with no barrier or resonance calculated, and a negative one means that the step gives out energy. Single points in PySCF, in a triple-zeta basis with diffuse functions (quadruple zeta for CCSD(T)), on ωB97X-D3(BJ) structures, with a shared spin–orbit shift and, unless the value is vertical, zero-point energy. A member may never have been made. Each ion has the lowest form that any start reached. Other isomers weren't searched for, and may lie lower. Thresholds of attachment aren't checked against measurements."], "members": [{"member": "e⁻ + BMe2(OtBu) → BMe2⁻ + OtBu", "ωB97M-V": 5.77, "PBE0-D3(BJ)": 5.66, "r²SCAN-D4": 5.57, "B2GP-PLYP-D3(BJ)": 5.82, "CCSD(T)": 5.69}, {"member": "e⁻ + AlMe2(OtBu) → AlMe2⁻ + OtBu", "ωB97M-V": 4.23, "PBE0-D3(BJ)": 4.04, "r²SCAN-D4": 4.09, "B2GP-PLYP-D3(BJ)": 4.32, "CCSD(T)": 4.21}, {"member": "e⁻ + GaMe2(OtBu) → GaMe2⁻ + OtBu", "ωB97M-V": 3.13, "PBE0-D3(BJ)": 3.05, "r²SCAN-D4": 3.03, "B2GP-PLYP-D3(BJ)": 3.3}, {"member": "e⁻ + InMe2(OtBu) → InMe2⁻ + OtBu", "ωB97M-V": 2.25, "PBE0-D3(BJ)": 2.13, "r²SCAN-D4": 2.09, "B2GP-PLYP-D3(BJ)": 2.31}, {"member": "e⁻ + SiMe2(OtBu) → SiMe2⁻ + OtBu", "ωB97M-V": 3.34, "PBE0-D3(BJ)": 3.27, "r²SCAN-D4": 3.26, "B2GP-PLYP-D3(BJ)": 3.5, "CCSD(T)": 3.4}, {"member": "e⁻ + PMe2(OtBu) → PMe2⁻ + OtBu", "ωB97M-V": 3.1, "PBE0-D3(BJ)": 2.99, "r²SCAN-D4": 2.92, "B2GP-PLYP-D3(BJ)": 3.15, "CCSD(T)": 3.11}, {"member": "e⁻ + AsMe2(OtBu) → AsMe2⁻ + OtBu", "ωB97M-V": 2.47, "PBE0-D3(BJ)": 2.4, "r²SCAN-D4": 2.35, "B2GP-PLYP-D3(BJ)": 2.58, "CCSD(T)": 2.53}], "agreement": {"margin": 0.05, "all methods": {"on_each_member's_sign": {"agree": 7, "disagree": 0}, "on_each_pair's_order": {"agree": 20, "disagree": 0, "too_close_to_tell": 1}}, "PBE0-D3(BJ) against ωB97M-V": {"on_each_member's_sign": {"agree": 7, "disagree": 0}, "on_each_pair's_order": {"agree": 20, "disagree": 0, "too_close_to_tell": 1}, "mean_difference": -0.107, "mean_absolute_difference_as_percent_of_the_mean_size": 3.1, "mean_absolute_difference_in_changes_between_members_as_percent_of_their_mean_size": 3.4}, "r²SCAN-D4 against ωB97M-V": {"on_each_member's_sign": {"agree": 7, "disagree": 0}, "on_each_pair's_order": {"agree": 20, "disagree": 0, "too_close_to_tell": 1}, "mean_difference": -0.14, "mean_absolute_difference_as_percent_of_the_mean_size": 4.0, "mean_absolute_difference_in_changes_between_members_as_percent_of_their_mean_size": 3.9}, "B2GP-PLYP-D3(BJ) against ωB97M-V": {"on_each_member's_sign": {"agree": 7, "disagree": 0}, "on_each_pair's_order": {"agree": 20, "disagree": 0, "too_close_to_tell": 1}, "mean_difference": 0.0986, "mean_absolute_difference_as_percent_of_the_mean_size": 2.8, "mean_absolute_difference_in_changes_between_members_as_percent_of_their_mean_size": 4.4}, "CCSD(T) against ωB97M-V": {"on_each_member's_sign": {"agree": 5, "disagree": 0}, "on_each_pair's_order": {"agree": 10, "disagree": 0}, "mean_difference": 0.006, "mean_absolute_difference_as_percent_of_the_mean_size": 1.2, "mean_absolute_difference_in_changes_between_members_as_percent_of_their_mean_size": 4.7}}}]}